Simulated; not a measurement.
{"formula": "LaFeTeO6", "space_group": "P-31c", "property": "lattice thermal conductivity", "of": {"temperature_K": 600}, "method": {"name": "the phonons' Boltzmann equation with three-phonon, four-phonon and isotope scattering but none by spins, and wave-like tunnelling between branches, on forces from r²SCAN+U", "program": "The DFT code, phono3py 4.13 and FourPhonon 1.3, with our own scripts for the force constants", "known_error": "In our test of r²SCAN near 300 K on 44 crystals that are bonded in three dimensions, it lay typically 13% above single crystals' measured values and 50% above polycrystals', and one in ten was off by a factor of 2. None of those was a metal or a magnet, or held hydrogen."}, "notes": ["The crystal is taken as perfectly ordered, and any mixing of its elements on one kind of site, as in a solid solution, would usually lower the conductivity, and greatly if their masses differ widely.", "The conductivity is a mean over directions, for the perfect lattice as it is at 0 K, whether or not that survives to this temperature.", "The force constants were fitted to the forces in 40 randomly displaced supercells, with Born charges found by perturbation theory with PBEsol+U, on the crystal as relaxed in that, with a U of 3.5 eV on Fe.", "The strongest bonds set the cubic forces' share, which says little of a loosely held atom.", "The carriers' medians are weighted by the heat that each mode carries, and that of the free path needn't be the product of the other two. These medians follow whichever modes still carry the heat, so more scattering can raise them.", "Branches are counted from the lowest at each wavevector.", "The phonons' mesh has 405 wavevectors, and a listed mode's share of the heat is that of all its equivalent wavevectors together. The modes nearest Γ also stand for the longer waves that the mesh misses, so their shares, and those of the lowest frequencies, depend on the mesh.", "Tunnelling between branches is in the conductivity, and is left out of the shares of the heat and of the medians.", "The heat capacity and the diffusivity too are the vibrations' alone.", "Wavevectors q are in the reciprocal axes of the conventional cell.", "The values leave out spin–orbit coupling.", "The remaining notes are on the crystal's structure and ground state.", "In our tests on oxides, the gap in r²SCAN with a U missed measured ones by 0.5 eV on average, and was about as often too wide as too narrow.", "r²SCAN+U can choose the wrong magnetic order, or give one to a crystal that really has none."], "caution": "Some of these results are doubtful; see the notes after them.", "structure": {"cell": {"a": 5.22, "c": 10.386}, "sites": [["La", "2b", 0, 0, 0], ["Fe", "2c", "1/3", "2/3", 0.25], ["Te", "2d", "2/3", "1/3", 0.25], ["O", "12i", 0.0144, 0.379, 0.645]], "relaxed_in": "r²SCAN+U (U = 2.5 eV on Fe)", "starting_structure": "a calculated one from the Materials Project"}, "values": {"conductivity_W_per_m_K": 3.1, "conductivity_by_axis_W_per_m_K": {"a": 3.3, "b": 3.3, "c": 2.8}, "isotopically_pure_conductivity_W_per_m_K": 3.1, "conductivity_in_100_nm_grains_W_per_m_K": 2.7, "conductivity_by_axis_within_one_100_nm_grain_W_per_m_K": {"a": 2.8, "b": 2.8, "c": 2.3}, "frequency_below_which_heat_is_carried_in_100_nm_grains_cm-1": {"50%": 74, "90%": 289}, "percent_of_heat_by_the_lowest_three_branches_in_100_nm_grains": 53, "lattice_thermal_diffusivity_mm2_per_s": 1.1, "isochoric_heat_capacity_MJ_per_m3_K": 2.81, "heat_carriers": {"median_free_path_nm": 9.4, "median_speed_km_per_s": 2.6, "median_lifetime_ps": 3.4, "percent_of_heat_capacity_that_carries_half_the_heat": 1.5}, "frequency_below_which_heat_is_carried_cm-1": {"50%": 63, "90%": 272}, "percent_of_heat_by_frequency_cm-1": {"0 to 50": 26, "50 to 100": 47, "100 to 150": 10, "150 to 200": 4, "200 to 250": 2, "250 to 300": 4, "300 to 350": 2, "over 350": 5}, "percent_of_heat_by_branch": {"1": 18, "2": 20, "3": 21, "4": 7, "5": 7, "6": 4, "7 to 54": 22}, "modes_that_carry_the_most_heat": [{"branch": 3, "at": "q = (1/9, 0, 0)", "equivalent_wavevectors": 6, "frequency_cm-1": 53, "speed_km_per_s": 6.2, "lifetime_ps": 9.9, "percent_of_heat": 7.1}, {"branch": 2, "at": "q = (1/9, 0, 1/5)", "equivalent_wavevectors": 12, "frequency_cm-1": 32, "speed_km_per_s": 3.4, "lifetime_ps": 16, "percent_of_heat": 5.7}, {"branch": 1, "at": "q = (1/9, 0, 1/5)", "equivalent_wavevectors": 12, "frequency_cm-1": 32, "speed_km_per_s": 3.6, "lifetime_ps": 13, "percent_of_heat": 4.8}, {"branch": 3, "at": "q = (1/9, 0, 1/5)", "equivalent_wavevectors": 12, "frequency_cm-1": 63, "speed_km_per_s": 5.8, "lifetime_ps": 4.5, "percent_of_heat": 4.5}, {"branch": 3, "at": "q = (0, 0, 1/5)", "equivalent_wavevectors": 2, "frequency_cm-1": 35, "speed_km_per_s": 5.4, "lifetime_ps": 25, "percent_of_heat": 3.6}, {"branch": 2, "at": "q = (1/9, 0, 0)", "equivalent_wavevectors": 6, "frequency_cm-1": 31, "speed_km_per_s": 3.8, "lifetime_ps": 9.4, "percent_of_heat": 2.4}, {"branch": 5, "at": "q = (1/9, 0, 2/5)", "equivalent_wavevectors": 12, "frequency_cm-1": 82, "speed_km_per_s": 4.6, "lifetime_ps": 3.3, "percent_of_heat": 1.7}, {"branch": 2, "at": "q = (1/9, 0, 2/5)", "equivalent_wavevectors": 12, "frequency_cm-1": 51, "speed_km_per_s": 3.4, "lifetime_ps": 5.7, "percent_of_heat": 1.4}], "heat_capacity_weighted_anharmonic_linewidth_percent_of_frequency": 3.2, "cubic_forces_at_classical_thermal_displacements_percent_of_harmonic": 20, "four_phonon_percent_of_heat_carrying_phonons_scattering": 9, "tunnelling_percent_of_conductivity": 16}, "ground_state": {"method": "r²SCAN+U", "program": "dft", "energy_above_hull_meV_per_atom": 0, "magnetic_order": "antiferromagnetic"}, "notes_on_the_results": {"notes": ["The forces are those of the antiferromagnetic state that was calculated, at 0 K. Its spins then have less symmetry than the crystal, so the fit averages the force constants over their domains, and misses the harmonic forces by 0.9%. Heat that the spins carry is left out, and so is their scattering of phonons. That scattering would lower the lattice's part, above all where the spins are disordered. In our test at 300 K, MnF₂, MnO and MnTe, and NiO and Fe₂O₃ with a U, came out at 0.7 to 1.4 times their measured conductivities, but Cr₂O₃ at 3.4 times.", "The conductivity would be 9% higher without four-phonon scattering, and unchanged in the relaxation-time approximation.", "Our own correction for the longest sound waves, which phono3py's mesh samples poorly, gives 10% of the conductivity.", "The grains' walls are taken to scatter every phonon. The conductivity in grains includes 0.49 W/(m K) of tunnelling, which was calculated again with the walls' scattering added to the modes' widths. The values by axis within one grain include tunnelling.", "Tunnelling isn't calculated again for the mean values without four-phonon scattering and with one isotope of each element, but is held at 0.49 W/(m K).", "By the fitted force constants, the lowest optical mode at Γ is 85 cm⁻¹, moving the atoms mostly perpendicular to c, with 46% of its kinetic energy on Te, 34% on O and 20% on Fe; and the lowest mode of the waves that double the cell, at M, is 26 cm⁻¹, moving the atoms mostly perpendicular to c, with 58% of its kinetic energy on La, 17% on O and 15% on Te. Under 40 cm⁻¹ the fit can be off by tens of cm⁻¹, and can hide a weak instability. A mode can be low because its atoms are heavy, so these shares needn't show which atom is held most loosely.", "A separate calculation of its harmonic spectrum, by frozen waves, found no imaginary mode at its own wavevectors."]}, "run_times": {"this_property": ["Drawing of randomly displaced supercells: 2 s on 4 vCPUs (AMD EPYC).", "r²SCAN+U single point, 44 runs (spin-polarised): from 20 s (108 atoms, 3 k-points) to 1.8 min (180 atoms, 4 k-points) on 16 vCPUs (AMD EPYC), summing to 39 min.", "PBEsol+U single point (36 atoms, 24 k-points, spin-polarised): 32 s on 4 vCPUs (AMD EPYC).", "PBEsol+U single point (36 atoms, 90 k-points, spin-polarised): 21 s on 16 vCPUs (AMD EPYC).", "PBEsol+U relaxation (36 atoms, 24 k-points, spin-polarised, 6 steps): 24 s on 16 vCPUs (AMD EPYC).", "PBEsol+U single point with band energies, 3 runs (36 atoms, 90 k-points, spin-polarised): from 29 s (bands at 10 k-points) to 54 s (bands at 75 k-points) on 16 vCPUs (AMD EPYC), summing to 2.1 min.", "PBEsol+U DFPT permittivity and Born charges with their ground state (36 atoms, 45 k-points, further k-points of its own for the field's response, spin-polarised): 2.3 min on 16 vCPUs (AMD EPYC).", "phono3py and FourPhonon, phonon Boltzmann transport with three-phonon scattering and randomly sampled four-phonon processes, after a fit of force constants to given forces (18 atoms, 405 three-phonon q-points): 3.9 min on 16 vCPUs (AMD EPYC).", "Together these used 13 vCPU-hours."]}}